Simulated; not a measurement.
{"formula": "ScCo6Si4", "space_group": "P-6m2", "property": "electric field gradients and quadrupole couplings", "method": {"name": "r²SCAN", "program": "dft", "known_error": "In our tests on 74 crystals, none a known magnet or with a U, 83 quadrupole couplings lay typically 10% from the measured ones, but small ones can be far off, and in four salts with nearly degenerate d orbitals Fe's Mössbauer splittings were mostly 1.6 to 3 times too large."}, "notes": ["The gradients are for atoms at rest. Vzz is the tensor's principal value of largest size. A coupling is the size of eQVzz/h, for the isotope's tabulated quadrupole moment Q (Stone, IAEA, INDC(NDS)-0833, 2021). A site's number counts its element's sites in the structure's order.", "The remaining notes are on the crystal's structure and ground state.", "r²SCAN can give a metal moments that are too large, or that the real one lacks, and can choose the wrong order."], "structure": {"cell": {"a": 6.505, "c": 3.519}, "sites": [["Sc", "1a", 0, 0, 0], ["Co", "3j", 0.5345, 0.4655, 0], ["Co", "3k", 0.2036, 0.7964, 0.5], ["Si", "1c", "1/3", "2/3", 0], ["Si", "3k", 0.8034, 0.1966, 0.5]], "relaxed_in": "r²SCAN", "starting_structure": "a guess, made by putting other elements into another crystal's structure, and relaxing or resizing it with learned potentials"}, "values": {"sites": {"Sc": {"Vzz_1e21_V_per_m2": -2.24, "asymmetry": 0.0, "Vzz_axis": "along c", "isotope": "45Sc", "quadrupole_coupling_size_MHz": 11.9, "highest_NQR_line_MHz": 2.55}, "Co1": {"Vzz_1e21_V_per_m2": 3.81, "asymmetry": 0.24, "isotope": "59Co", "quadrupole_coupling_size_MHz": 38.7, "highest_NQR_line_MHz": 8.25}, "Co2": {"Vzz_1e21_V_per_m2": -1.43, "asymmetry": 0.58, "isotope": "59Co", "quadrupole_coupling_size_MHz": 14.6, "highest_NQR_line_MHz": 3.01}, "Si1": {"Vzz_1e21_V_per_m2": -0.41, "asymmetry": 0.06}, "Si2": {"Vzz_1e21_V_per_m2": 3.52, "asymmetry": 0.32}}}, "ground_state": {"method": "r²SCAN", "program": "dft", "energy_above_hull_meV_per_atom": 0, "magnetic_order": "ferrimagnetic"}, "notes_on_the_results": {"notes": ["Among the atoms of Sc, Vzz lies along 2 different directions.", "At Co1, Co2, Si1 and Si2, a coarser mesh of k-points may change the gradient by up to a quarter, or by 0.04 × 10²¹ V/m² where it is small.", "The gradients are those of the magnetic state, whose order, uneven filling of the orbitals or slight distortion can give a site a gradient or an asymmetry that the structure's symmetry forbids. Where it makes a site's atoms differ, the largest is given. Vzz runs from −1.43 to −1.21 at Co2 and from +3.41 to +3.52 at Si2. An NQR line leaves out the hyperfine field of that order, which would split it."]}, "run_times": {"this_property": ["r²SCAN single point with electric field gradients, 2 runs (22 atoms, spin-polarised): 5.8 min (384 k-points) and 6.6 min (720 k-points) on 16 vCPUs (AMD EPYC)."]}}